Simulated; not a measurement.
{"formula": "SrIrCuGa", "space_group": "R3m", "property": "plasma frequency and Fermi velocity", "method": {"name": "r²SCAN", "program": "The DFT code and BoltzTraP2 26.3.1", "known_error": "In our tests on 28 metals, its plasma frequencies missed the measured ones by 13% in the median and were mostly too high, most of all in the magnets Fe and FeSn, at 1.7 and 2.6 times the measured."}, "notes": ["BoltzTraP2 interpolated the bands from 638 irreducible k-points. The sums over the Fermi surface are at 300 K, without spin–orbit coupling. The plasma frequency is Drude's, unscreened. All electrons are taken to have one mean free path λ, which isn't calculated. Correlations that make electrons heavier are left out."], "values": {"plasma_frequency_eV": 4.57, "rms_fermi_velocity_1e5_m_per_s": 6.04, "resistivity_times_mean_free_path_1e-16_ohm_m2": 15.7, "lowest_plasma_frequency_eV": 2.54, "highest_plasma_frequency_eV": 5.3, "resistivity_times_mean_free_path_along_best_axis_1e-16_ohm_m2": 12.1, "resistivity_times_mean_free_path_along_worst_axis_1e-16_ohm_m2": 39.9}, "structure": {"cell": {"a": 4.308, "c": 15.968}, "sites": [["Sr", "3a", 0, 0, 0], ["Ir", "3a", 0, 0, 0.1921], ["Cu", "3a", 0, 0, 0.8136], ["Ga", "3a", 0, 0, 0.5156]], "relaxed_in": "r²SCAN", "starting_structure": "a calculated one from the Alexandria database"}, "ground_state": {"method": "r²SCAN", "program": "dft", "energy_above_hull_meV_per_atom": 58, "magnetic_order": "none"}, "notes_on_the_results": {"notes": ["The plasma frequency is 5.30 eV in the ab plane and 2.54 along c, with a root mean square of 4.57. On their own k-mesh, these sums have 0.47 states per eV and atom at the Fermi level.", "The resistivity times λ is 12.1 × 10⁻¹⁶ Ω m² in the ab plane and 39.9 along c, with a harmonic mean of 15.7."]}, "run_times": {"this_property": ["r²SCAN single point with band energies, 4 runs (4 atoms, 675 k-points): from 14 s (bands at 111 k-points) to 24 s (bands at 320 k-points) on 4 vCPUs (AMD EPYC), summing to 83 s.", "r²SCAN single point with band energies (4 atoms, 675 k-points, bands at 638 k-points): 10 s on 16 vCPUs (AMD EPYC).", "BoltzTraP2, band interpolation and Boltzmann transport, 3 runs (4 atoms, 3 bands): from 7 s (111 irreducible k-points) to 10 s (638 irreducible k-points) on 4 vCPUs (AMD EPYC), summing to 24 s.", "Together these used 9.8 vCPU-minutes."]}}